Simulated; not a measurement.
{"formula": "Li2BiPuO6", "space_group": "R-3", "property": "Bader charges", "method": {"name": "r²SCAN+U (U = 1 eV on Pu), with Bader's analysis of the density", "program": "our DFT code", "known_error": "In our tests on over 100 crystals, our DFT code's and VASP's mean charges of an element differed by 0.01 e in the median, and by about 0.3 e at most, in perchlorates, where our DFT code's match a calculation with all the electrons."}, "notes": ["A Bader charge is not an oxidation state: in a salt it's usually smaller, and in an alloy it also counts how the atoms share the space.", "Our own script averages the atoms' charges, and gives any maximum of the density on a bond between two like atoms of a non-metal or metalloid to those atoms.", "The values leave out spin–orbit coupling.", "The remaining notes are on the crystal's structure and ground state.", "With spin–orbit coupling a gap in r²SCAN+U is usually too narrow, so it needn't be nearer the real one than the gap without.", "r²SCAN+U can choose the wrong magnetic order, or give one to a crystal that really has none."], "caution": "The crystal's structure or ground state is in some doubt; see the notes after the results.", "structure": {"cell": {"a": 5.328, "c": 15.763}, "sites": [["Li", "6c", 0, 0, 0.2008], ["Bi", "3a", 0, 0, 0], ["Pu", "3b", 0, 0, 0.5], ["O", "18f", 0.0134, 0.361, 0.2374]], "relaxed_in": "r²SCAN+U (U = 1 eV on Pu)", "starting_structure": "a calculated one from the Alexandria database"}, "values": {"mean_charges_e": {"Li": 0.9, "Bi": 2.1, "Pu": 2.75, "O": -1.11}, "mean_basin_volumes_Å3": {"Li": 3.1, "Bi": 17.8, "Pu": 13.0, "O": 15.3}}, "ground_state": {"method": "r²SCAN+U", "program": "our DFT code", "energy_above_hull_meV_per_atom": 85, "magnetic_order": "antiferromagnetic"}, "notes_on_the_results": {"notes": ["The remaining notes are on the crystal's structure and ground state.", "The ground state's moments on plutonium are the spins alone, without the orbital moments that spin–orbit coupling brings. The real moments on plutonium, and their order, may be quite different, or they may vanish."]}, "run_times": {"this_property": ["Our DFT code, r²SCAN+U single point with Bader charges (20 atoms, 196 k-points, spin-polarised): 33 s on 16 vCPUs (Intel Xeon)."]}}